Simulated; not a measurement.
{"formula": "Mg3In2Se6", "space_group": "R3", "property": "Pockels effect", "method": {"name": "r²SCAN perturbation theory for χ⁽²⁾, the Raman tensors and the Born charges, and r²SCAN+rVV10 finite displacements for the vibrations at Γ, in a clamped cell at 0 K and at low optical frequency", "program": "The DFT code, with our own scripts for combining those by Veithen, Gonze and Ghosez's formula", "known_error": "In our tests on ten bulk crystals with gaps over 1.5 eV in r²SCAN, a main entry was typically 16% from the measured one and 0.6 to 1.3 times it, but three or four times off against films of AlN and GaN, and other entries were rougher."}, "notes": ["r is in Voigt's notation, with x along a and z along c. Symmetry gives the entries that aren't listed, and all change sign in the inverted crystal.", "Each largest value is over all polarisations of the light and directions of the field. The field's sense, which isn't given, is the one that makes r positive, and its parts' signs follow that.", "A field E changes the refractive index n by −n³rE/2.", "The remaining notes are on the crystal's structure and ground state.", "The gap in r²SCAN+rVV10 is typically 20 to 30% too narrow, by our tests."], "structure": {"cell": {"a": 7.226, "c": 20.198}, "sites": [["Mg", "9b", 0.0021, 0.3171, 0], ["In", "3a", 0, 0, 0.1636], ["In", "3a", 0, 0, 0.4993], ["Se", "3a", 0, 0, 0.2941], ["Se", "3a", 0, 0, 0.6287], ["Se", "3a", 0, 0, 0.9525], ["Se", "9b", 0.0223, 0.3542, 0.4614]], "relaxed_in": "r²SCAN+rVV10", "starting_structure": "a calculated one, made by putting other elements into a structure from the Materials Project or the Crystallography Open Database and relaxing it with the learned potential PET-OMat"}, "values": {"largest_r_pm_per_V": 2.87, "largest_n3r_pm_per_V": 35.0, "largest_n3r_over_the_permittivity_along_the_field_pm_per_V": 3.94, "of_the_largest_r": {"light_polarised": "along c", "field": "along c", "electrons_part_pm_per_V": 2.7, "ions_part_pm_per_V": 0.17, "clamped_permittivity_along_the_field": 9.6, "vibrations_that_give_most": [{"frequency_cm-1": 200, "part_pm_per_V": -0.83, "kinetic_energy": "67% on Se and 33% on In"}, {"frequency_cm-1": 190, "part_pm_per_V": -0.76, "kinetic_energy": "73% on Se and 27% on In"}, {"frequency_cm-1": 51, "part_pm_per_V": 0.71, "kinetic_energy": "54% on Se and 41% on In"}]}, "of_the_largest_n3r_over_the_permittivity": {"light_polarised": "at θ = 78° from z and φ = 59° from x", "field": "at θ = 65° from z and φ = 57° from x", "refractive_index": 2.31, "r_pm_per_V": 2.62, "electrons_part_pm_per_V": 2.08, "ions_part_pm_per_V": 0.54, "clamped_permittivity_along_the_field": 8.19, "vibrations_that_give_most": [{"frequency_cm-1": 63, "part_pm_per_V": 0.53, "kinetic_energy": "59% on Se and 36% on In"}, {"frequency_cm-1": 83, "part_pm_per_V": 0.35, "kinetic_energy": "54% on Se and 44% on In"}]}, "r_pm_per_V": {"r33": -2.87, "r11": -1.93, "r13": 1.68, "r51": 0.85, "r22": -0.14, "r41": 0.1}, "electrons_parts_pm_per_V": {"r33": -2.7, "r11": -1.78, "r13": 0.76, "r51": 0.77, "r22": -0.01, "r41": 0.0}, "ions_parts_pm_per_V": {"r33": -0.17, "r11": -0.15, "r13": 0.92, "r51": 0.08, "r22": -0.12, "r41": 0.1}, "refractive_indices_for_light_polarised": {"across c": 2.31, "along c": 2.302}}, "ground_state": {"method": "r²SCAN+rVV10", "program": "dft", "energy_above_hull_meV_per_atom": 39, "magnetic_order": "none"}, "notes_on_the_results": {"notes": ["The electrons' response keeps r²SCAN's own gap, which is about 1.5 eV on its k-mesh, though a mesh can miss the band edges. The cell is clamped, as above its acoustic resonances, so the part that a piezoelectric strain adds is left out.", "The product n³r is largest for about the same light and field as r."]}, "run_times": {"this_property": ["r²SCAN DFPT Raman tensors and χ⁽²⁾ with their ground state (11 atoms, 4×4×4 k-mesh, 6×6×6 k-mesh for the density and further k-points of its own for the field's response): 6.0 min on 16 vCPUs (AMD EPYC).", "r²SCAN+rVV10 finite-difference Γ-point phonons with their ground state (11 atoms, 4×4×4 k-mesh): 2.5 min on 16 vCPUs (AMD EPYC).", "r²SCAN DFPT permittivity and Born charges with their ground state (11 atoms, 4×4×4 k-mesh, further k-points of its own for the field's response): 4.0 min on 4 vCPUs (AMD EPYC).", "Together these used 2.5 vCPU-hours."]}}